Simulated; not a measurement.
{"formula": "CsCoF3", "space_group": "C2/m", "property": "lattice thermal conductivity", "of": {"temperature_K": 300}, "method": {"name": "the phonons' Boltzmann equation with three-phonon, four-phonon and isotope scattering but none by spins, and wave-like tunnelling between branches, on forces from r²SCAN+U", "program": "The DFT code, phono3py 4.13 and FourPhonon 1.3, with our own scripts for the force constants", "known_error": "In our test of r²SCAN near 300 K on 44 crystals that are bonded in three dimensions, it lay typically 13% above single crystals' measured values and 50% above polycrystals', and one in ten was off by a factor of 2. None of those was a metal or a magnet, or held hydrogen."}, "notes": ["The conductivity is a mean over directions, for the perfect lattice as it is at 0 K, whether or not that survives to this temperature.", "The forces are those of the antiferromagnetic state that was calculated, at 0 K. Heat that the spins carry is left out, and so is their scattering of phonons. That scattering would lower the lattice's part, above all where the spins are disordered. In our test at 300 K, MnF₂, MnO and MnTe, and NiO and Fe₂O₃ with a U, came out at 0.7 to 1.4 times their measured conductivities, but Cr₂O₃ at 3.4 times.", "The strongest bonds set the cubic forces' share, which says little of a loosely held atom.", "The carriers' medians are weighted by the heat that each mode carries, and that of the free path needn't be the product of the other two. These medians follow whichever modes still carry the heat, so more scattering can raise them.", "Branches are counted from the lowest at each wavevector.", "The phonons' mesh has 630 wavevectors, and a listed mode's share of the heat is that of all its equivalent wavevectors together. The modes nearest Γ also stand for the longer waves that the mesh misses, so their shares, and those of the lowest frequencies, depend on the mesh.", "Tunnelling between branches is in the conductivity, and is left out of the shares of the heat and of the medians.", "An element's sites are numbered in the order in which the structure lists them.", "The heat capacity and the diffusivity too are the vibrations' alone.", "Wavevectors q are in the reciprocal axes of the conventional cell.", "The remaining notes are on the crystal's structure and ground state.", "In our tests on five chlorides and bromides, the gap in r²SCAN with a U was up to 1.5 eV too narrow. We have tested no fluoride, whose gap may be several eV too narrow.", "r²SCAN+U can choose the wrong magnetic order, or give one to a crystal that really has none.", "With a U, an order of the d orbitals can distort a crystal far more than it really does."], "caution": "Some of these results are doubtful; see the notes after them.", "values": {"conductivity_W_per_m_K": 1.9, "conductivity_by_axis_W_per_m_K": {"a": 1.7, "b": 1.6, "c": 2.2}, "principal_conductivities_W_per_m_K": [1.6, 1.7, 2.3], "isotopically_pure_conductivity_W_per_m_K": 1.9, "conductivity_in_100_nm_grains_W_per_m_K": 1.5, "conductivity_by_axis_within_one_100_nm_grain_W_per_m_K": {"a": 1.3, "b": 1.3, "c": 1.8}, "frequency_below_which_heat_is_carried_in_100_nm_grains_cm-1": {"50%": 46, "90%": 197}, "percent_of_heat_by_the_lowest_three_branches_in_100_nm_grains": 64, "lattice_thermal_diffusivity_mm2_per_s": 0.83, "isochoric_heat_capacity_MJ_per_m3_K": 2.25, "heat_carriers": {"median_free_path_nm": 21, "median_speed_km_per_s": 2.0, "median_lifetime_ps": 8.3, "percent_of_heat_capacity_that_carries_half_the_heat": 0.79}, "frequency_below_which_heat_is_carried_cm-1": {"50%": 38, "90%": 169}, "percent_of_heat_by_frequency_cm-1": {"0 to 25": 22, "25 to 50": 44, "50 to 75": 12, "75 to 100": 3, "100 to 125": 3, "125 to 150": 3, "150 to 175": 4, "175 to 200": 2, "200 to 225": 1, "225 to 250": 2, "over 250": 5}, "percent_of_heat_by_branch": {"1": 22, "2": 26, "3": 24, "4": 1, "5": 2, "6": 2, "7 to 45": 23}, "modes_that_carry_the_most_heat": [{"branch": 3, "at": "q = (0, 1/9, 0)", "equivalent_wavevectors": 2, "frequency_cm-1": 23, "speed_km_per_s": 3.8, "lifetime_ps": 34, "percent_of_heat": 3.0}, {"branch": 3, "at": "q = (0, 0, 1/7)", "equivalent_wavevectors": 2, "frequency_cm-1": 27, "speed_km_per_s": 3.9, "lifetime_ps": 29, "percent_of_heat": 2.7}, {"branch": 3, "at": "q = (1/5, 0, 0)", "equivalent_wavevectors": 2, "frequency_cm-1": 25, "speed_km_per_s": 3.6, "lifetime_ps": 28, "percent_of_heat": 2.3}, {"branch": 3, "at": "q = (0, 1/9, 1/7)", "equivalent_wavevectors": 4, "frequency_cm-1": 33, "speed_km_per_s": 3.5, "lifetime_ps": 16, "percent_of_heat": 2.0}, {"branch": 3, "at": "q = (1/5, 1/9, 0)", "equivalent_wavevectors": 4, "frequency_cm-1": 34, "speed_km_per_s": 3.5, "lifetime_ps": 14, "percent_of_heat": 1.9}, {"branch": 3, "at": "q = (1/5, 1/9, −1/7)", "equivalent_wavevectors": 4, "frequency_cm-1": 35, "speed_km_per_s": 3.6, "lifetime_ps": 14, "percent_of_heat": 1.9}, {"branch": 3, "at": "q = (1/5, 0, −1/7)", "equivalent_wavevectors": 2, "frequency_cm-1": 28, "speed_km_per_s": 3.7, "lifetime_ps": 21, "percent_of_heat": 1.8}, {"branch": 2, "at": "q = (0, 1/9, 1/7)", "equivalent_wavevectors": 4, "frequency_cm-1": 21, "speed_km_per_s": 2.3, "lifetime_ps": 31, "percent_of_heat": 1.7}], "heat_capacity_weighted_anharmonic_linewidth_percent_of_frequency": 3.7, "cubic_forces_at_classical_thermal_displacements_percent_of_harmonic": 27, "four_phonon_percent_of_heat_carrying_phonons_scattering": 9, "tunnelling_percent_of_conductivity": 16}, "structure": {"cell": {"a": 10.745, "b": 6.199, "c": 8.303, "beta": 115.33}, "sites": [["Cs", "2a", 0, 0, 0], ["Cs", "4i", 0.2129, 0, 0.64], ["Co", "2d", 0, 0.5, 0.5], ["Co", "4i", 0.3774, 0, 0.1335], ["F", "2b", 0, 0.5, 0], ["F", "4e", 0.25, 0.25, 0], ["F", "4i", 0.2964, 0, 0.3203], ["F", "8j", 0.0114, 0.2841, 0.3215]], "relaxed_in": "r²SCAN+U (U = 2.3 eV on Co)", "starting_structure": "a measured one from the Crystallography Open Database"}, "ground_state": {"method": "r²SCAN+U", "program": "dft", "energy_above_hull_meV_per_atom": 0, "magnetic_order": "antiferromagnetic"}, "notes_on_the_results": {"notes": ["Those differ slightly, which adds to the error of any difference between the runs, and can by itself fail a check.", "The force constants were fitted to the forces in 48 randomly displaced supercells, without the long-range forces of Born charges, which couldn't be calculated.", "The direction of the lowest principal value lies along b.", "The conductivity would be 9% higher without four-phonon scattering, and unchanged in the relaxation-time approximation.", "Our own correction for the longest sound waves, which phono3py's mesh samples poorly, gives 11% of the conductivity.", "The grains' walls are taken to scatter every phonon. The conductivity in grains includes 0.29 W/(m K) of tunnelling, which was calculated again with the walls' scattering added to the modes' widths. The values by axis within one grain include tunnelling.", "Tunnelling isn't calculated again for the mean values without four-phonon scattering and with one isotope of each element, but is held at 0.29 W/(m K).", "By the fitted force constants, the lowest optical mode at Γ is 66 cm⁻¹, moving the atoms mostly along a, with 80% of its kinetic energy on Cs (43% on Cs1 and 38% on Cs2) and 12% on F; and the lowest mode of the waves that double the cell, at q = (0, 0, 1/2), is 39 cm⁻¹, moving the atoms mostly along b, with 50% of its kinetic energy on Cs (41% on Cs1), 26% on F (12% on F2) and 24% on Co (24% on Co2). Under 40 cm⁻¹ the fit can be off by tens of cm⁻¹, and can hide a weak instability. A mode can be low because its atoms are heavy, so these shares needn't show which atom is held most loosely.", "A separate calculation of its harmonic spectrum, by frozen waves, found no imaginary mode at its own wavevectors.", "The remaining notes are on the crystal's structure and ground state.", "The crystal's structure is within 0.1 Å of space group R-3m.", "The crystal's relaxation began in space group R-3m with 15 atoms in the primitive cell, and didn't keep that symmetry."]}, "run_times": {"this_property": ["Drawing of randomly displaced supercells: 3 s on 4 vCPUs (AMD EPYC).", "r²SCAN+U single point, with its SCF unconverged, 9 runs (spin-polarised): from 12 min (90 atoms, 4 k-points) to 28 min (150 atoms, 2 k-points) on 16 vCPUs (AMD EPYC), summing to 3.2 h.", "r²SCAN+U single point, 9 runs (spin-polarised): from 14 min (90 atoms, 4 k-points) to 84 min (150 atoms, 2 k-points) on 32 vCPUs, summing to 7.3 h.", "r²SCAN+U single point (90 atoms, 2 k-points, spin-polarised): 18 min on 16 vCPUs (AMD EPYC).", "r²SCAN+U single point, 42 runs (spin-polarised): from 90 s (120 atoms, 2 k-points) to 9.6 min (150 atoms, 3 k-points) on 16 vCPUs, summing to 3.2 h.", "PBEsol+U single point, 4 runs (30 atoms, 24 k-points, spin-polarised): 31 to 55 s each on 4 vCPUs (AMD EPYC), summing to 2.8 min.", "PBEsol+U search for the lowest filling of the orbitals, 2 runs (30 atoms, 9 k-points, spin-polarised, light settings): 2.2 to 6.4 min each on 4 vCPUs (AMD EPYC).", "PBEsol+U relaxation, 3 runs (30 atoms, spin-polarised): from 43 s to 2.2 min (both of those: 24 k-points, 8 steps) on 16 vCPUs (AMD EPYC), summing to 3.8 min.", "PBEsol+U single point with band energies, 2 runs (30 atoms, 96 k-points, spin-polarised): 63 s (bands at 51 k-points) and 83 s (bands at 102 k-points) on 16 vCPUs (AMD EPYC).", "PBEsol+U DFPT permittivity and Born charges with their ground state (30 atoms, 24 k-points, spin-polarised): 13 min on 16 vCPUs (AMD EPYC).", "phono3py and FourPhonon, phonon Boltzmann transport with three-phonon scattering and randomly sampled four-phonon processes, after a fit of force constants to given forces (15 atoms, 630 three-phonon q-points): 7.3 min on 16 vCPUs (AMD EPYC).", "Together these used 350 vCPU-hours."]}}